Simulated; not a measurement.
{"step": "Ir(cod)(Cp)* → Ir(cyclo[CCH2CH2CHCHCH2CH2CH])(Cp)* + H*", "covered_by": "CO*, 9 in the cell, or 5.6 a nm²", "abbreviations": {"cod": "1,5-cyclooctadiene, C8H12", "Cp": "cyclopentadienyl, C5H5"}, "face": "Ir(111)", "about": "Part of a network of reactions for the thermal atomic layer deposition of Ir on itself. The slab was cut from the crystal at rev-vdW-DF2's lattice (a = 3.859 Å), and is 11.1 Å thick, with its lowest 67% of atoms held. In rev-vdW-DF2's tests of this slab with Cl, CO and an adatom, a finer k-mesh than the energies' moved an energy of adsorption by up to 0.02 eV (1.0%), a wider cell (where the site was the same) by 0.05 eV (2.3%), and more held layers by 0.06 eV (2.9%), where the percentages are of those energies' mean size.", "method": "Plane-wave PAW DFT in our DFT code. rev-vdW-DF2 made the structures and vibrations, from starts that learned potentials proposed, and r²SCAN+rVV10, optB88-vdW and RPBE are single points on those structures. optB88-vdW is close kin to rev-vdW-DF2, so their agreement shows little. RPBE has no dispersion, so it binds large fragments too weakly, to the slab and to each other. A star marks what is adsorbed. Energies are electronic, with no zero-point energy unless they say so. PET-MAD ran with D3 dispersion. The slab is Ir150, with its lowest 100 atoms held, in a cell of 1.61 nm² by 30 Å, with a dipole correction. Its k-mesh is 2×2 shifted for structures and 3×3 shifted for energies, which are extrapolated from a Gaussian smearing of 0.2 eV. Each energy had a search for lower electronic states. rev-vdW-DF2's also tested for a magnet, and the other methods have spin only where it found one. In a bond or a structure the slab's atoms are marked (s) and the layer's (l), and z is from the slab's highest atom under the layer alone. Atoms count as bonded within 1.22 times the sum of their covalent radii plus 0.1 Å, and hollows of different stacking aren't told apart. Wavenumbers are with the slab held still, so by the reduced mass the stretch of a bond to one of its atoms is too low, by up to about half where that atom is much the lighter. The layer is held still too, so the stretch of a heavy atom's bond to one of its light atoms can be several times too low. The layer's copies are spectators, and whatever the equation names is added to them. Every structure has that same count, which stay whole on the slab but are arranged anew, and its energy is taken against the layer alone, as its own search arranged it, which needn't be the lowest way. What is added can squeeze the spectators into the rest of a small cell, which can cost more than on a wide face at this coverage. Only a metal atom that is added, bare or in a complex, may bond to spectators, and not if one of its ligands is their like. Any other bond to one counts as another species, and so as another step. Whether such a layer would form, or last at a process's temperature, isn't tested here. Each reactant and product is at its lowest found, in a cell of its own with the whole layer. But Ir(cod)(Cp)* was sought by landing the free molecule, so a lower form may lie behind a barrier. A path may pass through such a form, and the values still count from the given one.", "the_layer_alone_in_rev-vdW-DF2": {"copies_by_their_bonds": {"C to 1 Ir": 9}}, "search": "The learned potential PET-MAD began 18 scans and 40 guesses with the bonds half made, tried tops in 64 further arrangements of the spectators, and refined the lowest. DFT tried 3 of its lowest paths, and a lower one may exist. Moves between sites, of the spectators too, are taken to be faster than the step.", "known_errors": ["Against 15 barriers of small molecules on Ru, Rh, Ir and NiAl, derived from measurements (three are those of functionals that match molecular beams, one of them RPBE), the mean absolute error was 0.41 eV (46% of the mean size) in rev-vdW-DF2, 0.50 (55%) in r²SCAN+rVV10, 0.35 (39%) in optB88-vdW and 0.16 (18%) in RPBE. On average rev-vdW-DF2 put the 7 from the gas 0.56 eV (77%) too low, the 5 splittings on the surface 0.29 eV (31%) too low and the 3 recombinations 0.28 eV (22%) too high. In rev-vdW-DF2, 29 differences between them of over 0.2 eV (0.87 on average) were 58% off, and 86% had the right sign. So rev-vdW-DF2 missed our pass mark (0.2 eV and 25%, with differences under 50% off and 85% right in sign). RPBE met it. Trends between faces are barely tested. No measured case had a halogen, a precursor or a large ligand, or was on Mo or a silicide.", "In all 26 whole reactions that were checked against tabulated enthalpies (of metal halides, carbonyls and RuO₄), all four methods put the way from the gaseous precursor to the film too far uphill, by a mean 1.6 to 1.9 eV a molecule (47% to 57% of the mean size). Their spread doesn't show this error, and how it's shared among the steps is unknown.", "That check is of clean faces. Among spectators only two values were checked, water's binding among O on Ru and CO's barrier to burning among O on Rh (with 0.44 of a layer, against the measured 0.5), and the mean absolute error was 0.18 eV (20% of the mean size) in rev-vdW-DF2, 0.33 (37%) in r²SCAN+rVV10, 0.18 (21%) in optB88-vdW and 0.27 (30%) in RPBE. These are too few for a pass.", "A lower arrangement may exist. A fragment that is no step's reactant has seldom had such a start.", "Of 161 random states and tops on covered faces, a search twice as long from another seed found one lower by over 0.1 eV for 29 (18%), by 1.12 eV at most, and only a higher one for 25. It found one for 1 of the 2 that had none.", "In 14 random cases with no spin in the narrower cells, VASP's r²SCAN+rVV10 gave the saddles' heights over their two ends within 0.008 eV of this program's on average (1.0% of their mean size), and 0.04 eV at worst."], "outcome": "The top is a saddle that was converged on DFT's forces, with a negative curvature along its mode. DFT relaxations from its two sides gave the structures before and after it. Those could stop at 0.05 eV/Å, so either may be a shelf and no true minimum.", "top_above_the_reactants_eV": {"covered": {"rev-vdW-DF2": 0.78, "r²SCAN+rVV10": 0.67, "optB88-vdW": 0.86, "RPBE": 1.55, "range": "0.88 eV, 91% of their mean size (0.19 eV without RPBE)"}, "clean": {"r²SCAN+rVV10": 0.2, "optB88-vdW": 0.62, "RPBE": 1.46}}, "top_above_the_free_molecule_eV": {"covered": {"rev-vdW-DF2": -0.35, "r²SCAN+rVV10": -0.81, "optB88-vdW": -0.45, "RPBE": 2.5, "range": "3.31 eV, 322% of their mean size (0.46 eV without RPBE)", "signs": "differ, but only by RPBE's"}, "clean": {"r²SCAN+rVV10": -1.36, "optB88-vdW": -0.67, "RPBE": 1.96}}, "rise_of_the_top_from_the_clean_face_eV": {"r²SCAN+rVV10": 0.56, "optB88-vdW": 0.22, "RPBE": 0.54, "signs": "agree"}, "rates": {"about": "By transition-state theory, at kT/h over the highest in free energy of the top and the two sides, with no tunnelling, diffusion or count of equivalent paths. Where two fragments meet, a constant is per site, and is to be multiplied by both coverages. The adsorbate's atoms vibrate harmonically on a rigid slab, with imaginary modes and those under 50 cm⁻¹ raised to that, which understates the entropy of what is loosely bound. They leave out the layer's own vibrations and the entropy of its arrangements. The products apart have no energy here, so no rise to them is counted.", "°C": [200, 300, 400], "forward": {"rev-vdW-DF2_zero_point_change_to_the_top_eV": -0.2, "rev-vdW-DF2_prefactor_over_the_top_at_300_°C_per_s": "6.7e+12", "log10_rate_constant_per_s": {"rev-vdW-DF2": [6.6, 7.7, 8.6], "r²SCAN+rVV10": [7.7, 8.7, 9.4], "optB88-vdW": [5.7, 7.0, 7.9], "RPBE": [-1.6, 1.0, 2.8], "range": [9.3, 7.7, 6.6], "range_without_RPBE": [2.0, 1.7, 1.5]}}, "from_the_gas": {"about": "Of an ideal gas that is trapped at every collision, and then either leaves or takes this step, on 15 sites a nm². It assumes a free way to where the path begins, which may be a ready hole in the layer, so the real chance may be orders of magnitude lower.", "collisions_per_site_and_s_at_10_Pa": [4200.0, 3800.0, 3500.0], "log10_chance_per_collision_if_the_way_in_is_free": {"rev-vdW-DF2": [-0.4, -1.0, -1.5], "r²SCAN+rVV10": [0.0, 0.0, 0.0], "optB88-vdW": [0.0, -0.3, -0.7], "RPBE": [-30.4, -25.9, -22.7], "range": [30.4, 25.9, 22.7], "range_without_RPBE": [0.4, 1.0, 1.5]}}}, "in_rev-vdW-DF2": {"apart": {"Ir(cod)(Cp)*": "C to 1 Ir", "H*": "H to 1 Ir"}, "along_the_path": {"before": {"eV_against_the_top_on_the_structures_mesh": -0.55, "parting_C2–H3_Å": 1.14, "bonded": "no bond to the slab"}, "top": {"eV_against_the_top_on_the_structures_mesh": 0.0, "parting_C2–H3_Å": 1.69, "bonded": "C to 1 Ir; H to 1 Ir"}, "after": {"eV_against_the_top_on_the_structures_mesh": -0.27, "parting_C2–H3_Å": 2.52, "bonded": "C to 1 Ir; H to 3 Ir"}}, "at_the_top": {"bonds_to_the_slab_Å": {"C2–Ir(s)": [2.2], "H3–Ir(s)": [1.66]}, "own_bonds_Å": {"Ir1–C2": 2.19, "Ir1–C4": 2.1, "C2–C4": 1.44, "C4–C6": 1.53, "C6–C9": 1.53, "Ir1–C12": 2.13, "C9–C12": 1.52, "Ir1–C14": 2.14, "C12–C14": 1.44, "C14–C16": 1.52, "C2–C19": 1.51, "C16–C19": 1.54, "Ir1–C22": 2.29, "Ir1–C24": 2.32, "C22–C24": 1.44, "Ir1–C26": 2.29, "C24–C26": 1.42, "Ir1–C28": 2.2, "C26–C28": 1.44, "Ir1–C30": 2.24, "C22–C30": 1.43, "C28–C30": 1.44}, "bader_charge_e": 0.34, "bader_charges_e": {"Ir1": 0.56, "C2": -0.23, "C4": -0.11, "C6": 0.05, "C9": 0.06, "C12": -0.07, "C14": -0.09, "C16": 0.05, "C19": 0.05, "C22": -0.1, "C24": -0.09, "C26": -0.08, "C28": -0.1, "C30": -0.08}, "work_function_eV": {"the_layer_alone": 6.1, "with_it": 4.92}, "wavenumbers_cm-1": "836i 29 40 52 59 75 109 116 145 162 200 235 255 284 295 309 325 332 385 406 432 455 487 531 559 572 607 668 691 780 789 793 798 808 813 830 838 847 874 880 887 897 901 958 978 981 988 995 1000 1033 1039 1042 1075 1103 1132 1142 1160 1181 1195 1215 1235 1271 1276 1293 1309 1316 1327 1339 1345 1371 1390 1407 1411 1424 1432 1459 1741 2428 2614 2912 2928 2938 2971 2980 2989 3009 3017 3031 3080 3091 3133 3154 3158", "to_the_nearest_spectators_Å": ["H18–O(l) 2.47", "H5–C(l) 2.78", "H23–C(l) 3.20"], "structure_Å": "Ir1 0.00 0.00 3.75; C2 0.91 1.19 2.15; H3 -0.54 1.14 1.27; C4 1.69 0.03 2.50; H5 1.59 -0.87 1.81; C6 3.07 0.12 3.17; H7 3.74 -0.62 2.72; H8 3.52 1.10 2.95; C9 2.93 -0.12 4.68; H10 3.07 -1.19 4.88; H11 3.71 0.42 5.24; C12 1.55 0.26 5.19; H13 1.28 -0.24 6.12; C14 0.91 1.53 4.94; H15 0.19 1.86 5.69; C16 1.58 2.63 4.15; H17 1.30 3.61 4.57; H18 2.67 2.56 4.23; C19 1.13 2.59 2.68; H20 0.18 3.13 2.57; H21 1.86 3.15 2.03; C22 -1.42 -1.68 3.12; H23 -1.29 -2.31 2.25; C24 -2.20 -0.47 3.17; H25 -2.71 -0.01 2.32; C26 -2.17 0.04 4.50; H27 -2.66 0.94 4.85; C28 -1.34 -0.84 5.27; H29 -1.13 -0.74 6.33; C30 -0.90 -1.93 4.43; H31 -0.31 -2.79 4.73; Ir(s) 0.52 1.30 -0.01; O(l) 4.54 3.60 2.97; C(l) 2.88 -3.34 1.80; C(l) -0.78 -5.44 1.81"}}, "notes": ["In RPBE the reactant lies above the free molecule at this structure, so barriers and rates from that state mean little there."], "doubts": ["The barrier to getting through the layer from the gas has no estimate here, and may be what limits this step."], "run_times": ["a search for a fragment's layers with the learned potential PET-MAD (212 atoms): 5,103 s on 16 vCPUs (AMD EPYC).", "anneals by molecular dynamics, and relaxations with a learned potential, and not DFT (168 atoms): 141 s on one shared H100.", "relaxations with a learned potential, and not DFT (168 atoms): 1 s on one shared H100.", "rev-vdW-DF2 relaxation of a slab in our DFT code, 4 runs (168 atoms): 200 to 463 s each on 16 vCPUs (AMD EPYC, Intel Xeon).", "a run of our DFT code that needed more memory, 3 runs (168 to 199 atoms): 355 to 694 s each on 16 vCPUs (AMD EPYC, Intel Xeon).", "rev-vdW-DF2 single point on a slab in our DFT code, with a search for lower electronic states, 3 runs (168 to 199 atoms): 722 to 1,028 s each on 32 vCPUs (AMD EPYC, Intel Xeon).", "a search for a fragment's poses with the learned potential PET-MAD (181 atoms): 1,373 s on 16 vCPUs (AMD EPYC).", "a search for a step's saddles with the learned potential PET-MAD, 2 runs (181 to 199 atoms): 2,002 to 2,849 s each on 16 vCPUs (AMD EPYC).", "a search for a fragment's poses among spectators with the learned potential PET-MAD (199 atoms): 679 s on 16 vCPUs (AMD EPYC).", "rev-vdW-DF2 search for a saddle and its ends in our DFT code, with the learned potential PET-MAD choosing the steps (199 atoms): 3,010 s on 16 vCPUs (AMD EPYC).", "r²SCAN+rVV10 single point on a slab in our DFT code, with a search for lower electronic states, 2 runs (168 to 199 atoms): 980 to 1,195 s each on 16 vCPUs (Intel Xeon).", "optB88-vdW single point on a slab in our DFT code, with a search for lower electronic states, 2 runs (168 to 199 atoms): 270 to 274 s each on 16 vCPUs (AMD EPYC).", "RPBE single point on a slab in our DFT code, with a search for lower electronic states, 2 runs (168 to 199 atoms): 215 to 236 s each on 16 vCPUs (AMD EPYC).", "rev-vdW-DF2 single point on a slab in our DFT code, with a search for lower electronic states (168 atoms): 275 s on 16 vCPUs (Intel Xeon).", "rev-vdW-DF2 force constants of an adsorbate by finite differences in our DFT code, 6 runs (199 atoms): 1,893 to 5,616 s each on 16 vCPUs (AMD EPYC, Intel Xeon)."]}